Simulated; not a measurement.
{"material": "amorphous SiO₂/largely crystalline HfO₂ with an oxide layer of 75% Li and 25% Ca", "family": "dipole layers between amorphous silica and largely crystalline hafnia", "design": {"dopant": "Li", "codopant": "Ca", "share": 25}, "added_cations_1e14_per_cm2": {"Ca": 1.81, "Li": 5.44}, "method": "Learned potentials made this structure. NEP89 quenched the two films, and PET-MAD relaxed them, and then, with every mass set to 25 u, melted the middle of the stack at 5000 K, held it at 3200 K for 4.5 ps, cooled it to 1400 K in 9 ps and then to 100 K, and relaxed it. r²SCAN at 500 eV (PAW, Γ point, dipole correction) then relaxed it for up to 12 steps, towards 0.12 eV/Å. Atoms tagged 0 stayed where the potentials put them, and those tagged 2 moved as one body. The undoped stacks' and crystalline oxides' values were calculated beforehand in the DFT code, with the same PAW files. A threshold shift is the vacuum step of a blank, which is the same stack with a layer of HfO₂, less this stack's.", "check_against_measurements": "This method missed its check: for six elements, differences between mean shifts were 0.32 V off, where 0.25 was allowed and predicting no change gives 0.44. That supports a large change's direction, and not its size. The other quantities are unchecked. No measured shift was compared for Ca. No measured shift was compared for Li.", "limits": "There is no silicon channel, gate metal or fixed charge, and the layer was put at the interface by hand. The potentials have no explicit long-range electrostatics. PET-MAD's energies favour large dipoles more than r²SCAN's do, so it probably exaggerates differences between layers. The slab's free faces can set its gap. The melt's height is fixed by an assumed volume for each oxide, which the added thickness mostly repeats.", "note": "This is one small glass. Its step scatters from glass to glass by 0.6 to 1.2 V, depending on the layer, so only the mean of many is a prediction. A state's shares are as the DFT code divides it among the atoms, and another division would give other shares.", "zero_of_the_shifts": "The blank only adds HfO₂ to HfO₂, which should shift nothing, yet its vacuum step lies 0.26 ± 0.05 V from that of the stack with no layer, for an unknown cause. So the zero of these shifts is unsure by about that much, and those from the blank were mostly more negative than the measured ones.", "threshold_shift_of_all_cells_V": {"mean": -0.872, "standard_error": 0.086, "cells": 127, "mean_from_the_stack_with_no_layer": -0.613}, "r2SCAN": {"vacuum_step_hafnia_less_silica_eV": -0.669, "slab_gap_eV": 4.547, "highest_filled_state_shares": {"O": 0.94, "Si": 0.02, "Hf": 0.02, "Li": 0.03, "Ca": 0.0}, "lowest_empty_state_shares": {"O": 0.41, "Si": 0.0, "Hf": 0.58, "Li": 0.01, "Ca": 0.0}, "threshold_shift_V": 0.122, "largest_force_left_eV_per_angstrom": 0.056, "dopants": {"Ca": {"effective_coordination_number": 4.44, "oxygen_bond_angstrom": 2.303, "share_of_its_oxygens_on_Si": 0.56, "share_of_its_oxygens_on_Hf": 0.67}, "Li": {"effective_coordination_number": 2.96, "oxygen_bond_angstrom": 1.938, "share_of_its_oxygens_on_Si": 0.65, "share_of_its_oxygens_on_Hf": 0.71}}, "Si_O_Si_bridges": 42, "oxygens_on_one_Si": 12, "O_O_bonds": 0}, "structure_from_the_learned_potentials": {"cell_angstrom": [10.5, 10.5, 28.0], "elements": "O O Si Si O O O O O Si O O O Si Si Si O O Si O Si O O Si O Si O Si O O O O O O O Si Si O Si O Si Si Si O O O Si Si O Si O O O O Si O O Si O O O O O O Si O O O O O Si O Hf O O O O Hf Hf Hf O O O O O Hf O Hf O Hf O O O O Hf Hf O O Hf O O O Hf Hf Hf O O O O Hf O O Hf O O Hf Hf O O O O O O O O Hf O Hf O O O O Hf O O O Hf Hf O Hf O O Hf O O O Li Li Ca Li Li O O Li Li Ca O", "tags": "0101110001010011111010110011101101100000001000010100000110111011010100112212122211112121211122221212111212221122211211221221111211121221222112121111111111111", "positions_angstrom": [[4.548, 9.423, 6.398], [9.875, 3.604, 9.394], [1.286, 8.733, 9.007], [0.531, 2.554, 9.851], [7.409, 6.628, 14.803], [3.767, 0.238, 10.411], [8.358, 1.677, 8.568], [8.595, 7.397, 7.861], [8.01, 4.345, 7.673], [4.461, 6.523, 10.398], [7.079, 8.586, 5.908], [10.434, 1.606, 10.996], [4.397, 6.359, 8.785], [4.321, 5.8, 7.288], [3.406, 9.675, 14.248], [3.127, 9.406, 11.098], [9.163, 8.786, 10.129], [3.208, 4.003, 15.361], [2.061, 4.264, 14.225], [0.946, 1.65, 8.55], [9.357, 7.404, 9.297], [2.76, 8.645, 8.319], [5.989, 1.365, 9.823], [7.353, 5.175, 14.136], [8.089, 6.135, 5.682], [7.242, 4.876, 6.329], [8.525, 10.469, 11.946], [4.377, 1.621, 9.849], [2.931, 9.658, 12.676], [6.336, 0.711, 5.426], [3.989, 8.025, 10.859], [3.466, 5.406, 11.052], [6.229, 2.314, 7.465], [7.528, 7.97, 11.98], [8.276, 4.105, 15.043], [0.662, 1.818, 6.939], [0.393, 9.435, 6.332], [3.767, 2.085, 8.4], [6.037, 2.273, 5.868], [2.039, 2.406, 6.363], [8.977, 3.139, 8.137], [6.831, 1.205, 8.466], [9.473, 1.238, 12.246], [0.237, 0.528, 6.033], [6.647, 10.227, 7.845], [4.456, 2.57, 5.727], [3.451, 2.866, 6.982], [8.885, 8.896, 11.744], [1.895, 8.942, 5.89], [3.025, 3.872, 11.293], [9.952, 2.892, 6.854], [6.951, 3.549, 5.356], [3.434, 4.455, 7.265], [9.718, 8.455, 5.739], [8.378, 7.651, 6.274], [4.228, 2.841, 10.914], [2.633, 3.591, 12.834], [3.227, 8.516, 6.745], [10.016, 8.422, 12.749], [1.77, 3.443, 10.368], [10.483, 0.984, 13.508], [3.613, 6.975, 6.418], [7.954, 5.355, 12.551], [5.973, 6.189, 10.898], [6.135, 9.835, 6.348], [8.605, 6.28, 10.214], [0.512, 7.299, 9.183], [1.829, 5.841, 14.132], [0.296, 9.447, 7.945], [5.799, 5.492, 6.722], [7.502, 6.432, 11.418], [1.628, 9.318, 10.465], [1.477, 0.138, 21.114], [5.312, 8.893, 20.635], [6.469, 7.109, 19.045], [0.108, 0.142, 22.587], [0.719, 7.171, 18.963], [9.314, 1.888, 22.214], [1.476, 7.138, 21.113], [9.314, 8.887, 22.217], [1.276, 3.613, 18.953], [9.116, 8.841, 17.047], [3.886, 1.821, 16.898], [2.313, 0.105, 15.042], [5.357, 7.141, 22.593], [7.858, 3.939, 17.339], [8.169, 0.138, 22.643], [5.224, 5.534, 18.467], [2.589, 1.888, 20.83], [0.03, 5.306, 18.521], [4.013, 3.83, 18.488], [9.291, 2.539, 16.806], [0.109, 7.141, 22.588], [8.168, 3.639, 22.641], [4.061, 8.887, 22.218], [6.725, 7.139, 21.119], [6.335, 9.174, 16.803], [0.061, 5.394, 20.63], [2.486, 0.229, 17.187], [7.837, 1.889, 20.831], [0.774, 3.325, 14.584], [1.267, 0.166, 18.937], [9.428, 2.404, 14.778], [1.476, 3.639, 21.114], [5.311, 8.754, 18.472], [8.168, 7.138, 22.644], [5.357, 0.14, 22.592], [7.838, 5.39, 20.83], [1.544, 5.342, 17.043], [5.297, 1.871, 18.449], [7.839, 8.888, 20.831], [5.357, 3.64, 22.593], [4.061, 5.388, 22.219], [9.212, 3.678, 18.955], [8.533, 2.419, 12.849], [4.062, 1.887, 22.22], [7.834, 0.024, 17.127], [6.116, 4.967, 16.82], [0.062, 8.893, 20.631], [5.311, 5.393, 20.636], [4.012, 10.325, 18.394], [0.108, 3.64, 22.586], [2.916, 3.639, 22.641], [1.514, 8.918, 17.003], [1.294, 1.873, 17.047], [10.325, 2.016, 18.537], [6.526, 3.593, 18.976], [6.726, 0.138, 21.12], [6.508, 0.157, 18.971], [6.627, 1.843, 16.94], [5.988, 4.386, 13.833], [2.917, 0.138, 22.642], [1.894, 7.044, 15.909], [0.061, 1.893, 20.628], [2.59, 8.889, 20.827], [8.972, 5.629, 17.369], [9.313, 5.388, 22.216], [6.725, 3.639, 21.119], [5.31, 1.894, 20.635], [2.55, 3.488, 17.223], [0.155, 7.381, 15.292], [2.916, 7.138, 22.64], [0.018, 9.024, 18.448], [2.589, 5.389, 20.829], [8.615, 0.55, 15.345], [4.896, 10.229, 14.414], [8.849, 7.038, 16.106], [6.83, 3.305, 12.48], [5.849, 8.164, 14.867], [1.707, 1.557, 13.842], [0.208, 6.829, 13.476], [4.164, 7.154, 17.826], [3.371, 8.154, 14.887], [5.274, 1.21, 15.515], [5.054, 4.338, 15.346], [10.252, 9.521, 14.769], [9.24, 0.318, 18.579]]}, "structure_after_r2SCAN": {"cell_angstrom": [10.5, 10.5, 28.0], "elements": "O O Si Si O O O O O Si O O O Si Si Si O O Si O Si O O Si O Si O Si O O O O O O O Si Si O Si O Si Si Si O O O Si Si O Si O O O O Si O O Si O O O O O O Si O O O O O Si O Hf O O O O Hf Hf Hf O O O O O Hf O Hf O Hf O O O O Hf Hf O O Hf O O O Hf Hf Hf O O O O Hf O O Hf O O Hf Hf O O O O O O O O Hf O Hf O O O O Hf O O O Hf Hf O Hf O O Hf O O O Li Li Ca Li Li O O Li Li Ca O", "tags": "0101110001010011111010110011101101100000001000010100000110111011010100112212122211112121211122221212111212221122211211221221111211121221222112121111111111111", "positions_angstrom": [[4.548, 9.423, 6.398], [9.876, 3.623, 9.378], [1.286, 8.733, 9.007], [0.543, 2.588, 9.834], [7.331, 6.794, 14.754], [3.767, 0.24, 10.358], [8.358, 1.677, 8.568], [8.595, 7.397, 7.861], [8.01, 4.345, 7.673], [4.455, 6.552, 10.39], [7.079, 8.586, 5.908], [10.459, 1.671, 11.004], [4.397, 6.359, 8.785], [4.321, 5.8, 7.288], [3.347, 9.809, 14.216], [3.119, 9.435, 11.077], [9.167, 8.852, 10.079], [3.131, 4.174, 15.313], [1.982, 4.414, 14.177], [0.946, 1.65, 8.55], [9.361, 7.441, 9.294], [2.76, 8.645, 8.319], [5.989, 1.398, 9.819], [7.287, 5.336, 14.104], [8.089, 6.135, 5.682], [7.242, 4.876, 6.329], [8.484, 10.591, 11.859], [4.375, 1.637, 9.85], [2.924, 9.743, 12.639], [6.336, 0.711, 5.426], [3.971, 8.048, 10.847], [3.474, 5.428, 11.041], [6.229, 2.314, 7.465], [7.481, 8.093, 11.886], [8.196, 4.257, 15.001], [0.662, 1.818, 6.939], [0.393, 9.435, 6.332], [3.767, 2.085, 8.4], [6.037, 2.273, 5.868], [2.039, 2.406, 6.363], [8.977, 3.139, 8.137], [6.831, 1.205, 8.466], [9.429, 1.353, 12.214], [0.237, 0.528, 6.033], [6.647, 10.227, 7.845], [4.456, 2.57, 5.727], [3.451, 2.866, 6.982], [8.842, 9.014, 11.682], [1.895, 8.942, 5.89], [3.007, 3.906, 11.277], [9.952, 2.892, 6.854], [6.951, 3.549, 5.356], [3.434, 4.455, 7.265], [9.718, 8.455, 5.739], [8.378, 7.651, 6.274], [4.195, 2.84, 10.933], [2.541, 3.676, 12.806], [3.227, 8.516, 6.745], [9.947, 8.555, 12.719], [1.786, 3.494, 10.303], [10.4, 1.115, 13.507], [3.613, 6.975, 6.418], [7.943, 5.496, 12.552], [5.97, 6.242, 10.877], [6.135, 9.835, 6.348], [8.6, 6.34, 10.216], [0.512, 7.299, 9.183], [1.752, 5.989, 14.065], [0.296, 9.447, 7.945], [5.799, 5.492, 6.722], [7.485, 6.537, 11.396], [1.616, 9.337, 10.454], [1.384, 0.326, 21.058], [5.219, 9.08, 20.578], [6.392, 7.289, 18.988], [0.015, 0.33, 22.53], [0.636, 7.352, 18.9], [9.221, 2.075, 22.158], [1.383, 7.326, 21.056], [9.221, 9.074, 22.16], [1.195, 3.787, 18.894], [9.039, 9.025, 16.983], [3.796, 1.996, 16.869], [2.256, 0.257, 14.982], [5.264, 7.329, 22.536], [7.788, 4.11, 17.292], [8.076, 0.325, 22.586], [5.153, 5.721, 18.402], [2.496, 2.076, 20.774], [-0.054, 5.486, 18.466], [3.933, 4.029, 18.428], [9.194, 2.681, 16.759], [0.016, 7.328, 22.531], [8.075, 3.826, 22.585], [3.968, 9.074, 22.161], [6.632, 7.326, 21.062], [6.276, 9.338, 16.769], [-0.032, 5.582, 20.573], [2.396, 0.395, 17.13], [7.744, 2.076, 20.774], [0.69, 3.488, 14.554], [1.186, 0.344, 18.874], [9.34, 2.558, 14.737], [1.383, 3.826, 21.057], [5.234, 8.93, 18.422], [8.075, 7.325, 22.587], [5.264, 0.328, 22.535], [7.744, 5.577, 20.773], [1.456, 5.51, 16.99], [5.222, 2.071, 18.389], [7.746, 9.075, 20.774], [5.264, 3.828, 22.537], [3.968, 5.575, 22.163], [9.132, 3.848, 18.901], [8.488, 2.554, 12.773], [3.969, 2.074, 22.163], [7.755, 0.204, 17.089], [6.04, 5.144, 16.754], [-0.031, 9.08, 20.574], [5.218, 5.58, 20.579], [3.916, 10.463, 18.316], [0.015, 3.827, 22.529], [2.823, 3.827, 22.585], [1.409, 9.087, 16.933], [1.208, 2.042, 16.978], [10.248, 2.189, 18.481], [6.447, 3.783, 18.917], [6.633, 0.325, 21.063], [6.419, 0.35, 18.91], [6.536, 2.031, 16.88], [5.928, 4.551, 13.771], [2.824, 0.325, 22.585], [1.794, 7.202, 15.857], [-0.032, 2.081, 20.572], [2.497, 9.076, 20.77], [8.89, 5.806, 17.32], [9.22, 5.576, 22.159], [6.632, 3.826, 21.062], [5.217, 2.081, 20.579], [2.469, 3.661, 17.176], [0.056, 7.518, 15.254], [2.823, 7.326, 22.584], [-0.064, 9.201, 18.389], [2.496, 5.576, 20.772], [8.499, 0.717, 15.285], [4.836, 10.349, 14.415], [8.749, 7.214, 16.08], [6.809, 3.459, 12.453], [5.72, 8.268, 14.916], [1.623, 1.72, 13.837], [0.108, 6.951, 13.454], [4.103, 7.334, 17.737], [3.286, 8.294, 14.863], [5.192, 1.365, 15.481], [4.978, 4.51, 15.286], [10.129, 9.653, 14.743], [9.16, 0.493, 18.536]]}, "run_times": ["melt and quench of 2 cells with the learned potential PET-MAD, 64 runs (157 atoms): 1,968 to 5,883 s each on 4 vCPUs (AMD EPYC, Intel Xeon).", "r²SCAN relaxation, 127 runs (157 atoms): 94 to 970 s each on 16 vCPUs (AMD EPYC, Intel Xeon).", "HSE06 single point, 4 runs (157 atoms): 369 to 795 s each on 16 vCPUs (AMD EPYC, Intel Xeon)."]}